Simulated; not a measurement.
{"formula": "TbPO4", "space_group": "I4_1/amd", "property": "the elastic constants, and the bulk, shear and Young's moduli", "method": {"name": "small strains, starting from the crystal as relaxed in BEEF-vdW", "program": "VASP 6.6.1", "run_in": "BEEF-vdW", "as_run": ["VASP strained the relaxed crystal, in BEEF-vdW."], "by_quantity": ["bulk modulus: BEEF-vdW, Hill's mean"], "in_general": "The cell is strained slightly along each independent direction, its atoms are relaxed, and the elastic constants are read from the stresses, in the ground state's own method and magnetic order. The moduli are Hill's means for a dense polycrystal at 0 K. They say how a perfect crystal gives at first, and nothing of when it yields or breaks. Our DFT code, VASP or ABINIT gives the forces and stresses, and our own scripts fit the constants to them. Outside our DFT code they also relax the atoms, and they correct VASP's stress for its cutoff.", "caveats": ["Our PAW files hold the 4f electrons of Tb in the core, as those of a trivalent ion, so its 4f moments and levels are left out unless a method treats that shell by name."]}, "notes": ["VASP strained the relaxed crystal, in BEEF-vdW."], "caution": "Some of these results are doubtful; see the notes after them.", "structure": {"origin_choice": 2, "cell": {"a": 7.012, "c": 6.098}, "sites": [["Tb", "4a", 0, 0.75, 0.125], ["P", "4b", 0, 0.25, 0.375], ["O", "16h", 0, 0.0769, 0.2164]], "relaxed_in": "BEEF-vdW", "starting_structure": "a measured one from the Crystallography Open Database"}, "values": {"bulk_modulus_in_GPa": 130, "shear_modulus_in_GPa": 58, "Young's_modulus_in_GPa": 152}, "notes_on_the_results": {"notes": ["Elastic constants in GPa (atoms relaxed under strains of about 1%, x along a and y in the plane of a and b): C₁₁ = 239, C₁₂ = 22.4, C₁₃ = 88.4, C₃₃ = 343, C₄₄ = 68.0, C₆₆ = 16.0.", "A polycrystal, by Hill's mean: bulk modulus 130 GPa, shear modulus 58.2 GPa, Young's modulus 152 GPa, Poisson's ratio 0.31. The crystal is so anisotropic that the mean is only a rough guide, since Reuss's and Voigt's bounds put the shear modulus between 44.5 and 71.9 GPa."]}, "run_times": {"this_calculation": ["The learned potential PET-OMat, finite-difference Hessian to precondition DFT's relaxation, 4 runs (12 atoms): 10 to 13 s each on 4 vCPUs (Intel Xeon), summing to 44 s.", "VASP, BEEF-vdW relaxation in a fixed cell for the elastic constants, 4 runs (12 atoms, 5×5×5 k-mesh): from 81 s (2 steps) to 4.3 min (3 steps) on 16 vCPUs, summing to 11 min.", "Together these used 3.0 vCPU-hours."]}}